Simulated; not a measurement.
{"formula": "YAsS", "space_group": "Pnma", "property": "pair of antisites", "of": {"defect": "As and Y on each other's sites", "ends_as": "another defect, in which an exchanged atom lies far from the site that it was given", "charge": 0}, "method": {"name": "r²SCAN supercell, relaxed in a fixed cell", "program": "dft", "known_error": "It wasn't checked against measurement; in our tests larger cells changed it by up to 0.52 eV, and may change it by more where the two atoms aren't neighbours or leave their sites."}, "notes": ["Two nearby atoms of unlike elements, from among As and Y, were exchanged in a supercell of 96 atoms that repeats every 10.8 Å, and all atoms were relaxed in the fixed cell."], "caution": "The crystal's structure or ground state is in some doubt; see the notes after the results.", "structure": {"cell": {"a": 17.017, "b": 3.816, "c": 3.847}, "sites": [["Y", "4c", 0.1457, 0.25, 0.2354], ["As", "4c", 0.0013, 0.25, 0.7179], ["S", "4c", 0.313, 0.25, 0.2379]], "relaxed_in": "r²SCAN", "starting_structure": "a calculated one from the Open Quantum Materials Database"}, "values": {"energy_to_exchange_two_nearby_atoms_eV": 4.91}, "ground_state": {"method": "r²SCAN", "program": "dft", "energy_above_hull_meV_per_atom": 0, "magnetic_order": "none"}, "notes_on_the_results": {"notes": ["The cheapest pair is As–Y (3.16 Å), whose exchange takes 4.91 eV.", "The exchanged Y ends 1.3 Å from the site that it was given, so the energy is that of what the swap turns into, and not of a plain pair of antisites. The distances that shorten by 0.4 Å or more, to under 3.6 Å, are 1 As–Y from 3.85 to 2.81 Å, 2 S–Y from 3.69 to 2.79 Å and 1 As–Y from 3.85 to 3.18 Å. In all, 1 As and 1 Y move by 1.1 to 1.3 Å.", "The final run's finer k-points raised the swap's energy by 0.09 eV, which is included. A learned potential (PET-OMat) gave DFT its first guesses, and found no other low minimum by pushing the atoms around this pair, leaving aside any in which it goes back. Also relaxed: As–Y (3.08 Å), 0.26 eV higher; As–Y (3.15 Å), 0.29 eV higher. Part of that comparison is only on the relaxation's coarser k-points.", "The remaining notes are on the crystal's structure and ground state.", "The ground state's bands, in r²SCAN, touch or overlap only slightly, and that functional can close a real gap."]}, "run_times": {"this_property": ["The learned potential PET-OMat, relaxations of a supercell with an antisite pair (96 atoms, 3 defect positions): 72 s on 16 vCPUs (AMD EPYC).", "r²SCAN relaxation in a fixed cell, 4 runs (96 atoms, 8 k-points): from 34 s (6 steps) to 2.3 min (16 steps) on 16 vCPUs (AMD EPYC), summing to 6.5 min.", "r²SCAN single point, 8 runs (96 atoms): from 68 s (8 k-points, spin-polarised) to 2.1 min (32 k-points) on 16 vCPUs (AMD EPYC), summing to 12 min.", "r²SCAN single point, 2 runs (12 atoms): 12 s (64 k-points) and 25 s (256 k-points) on 4 vCPUs (AMD EPYC).", "Together these used 5.3 vCPU-hours.", "Its runs, timed or not, include those on the perfect crystal."]}}